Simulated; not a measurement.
{"material": "Hf0.5Zr0.5O2 with Ni on 6.25% of the cation sites and compensating vacancies on 3.12% of the O sites, stress-free", "wanted": "its permittivity, stiffness and piezoelectric constants", "series": ["Hf0.5Zr0.5O2 with 2 X on cation sites and 2 anion vacancies, in a cell of 32 formula units, stress-free: the element X changes", "Fluorite oxides with 2 Ni on cation sites and 2 anion vacancies, in a cell of 32 formula units, stress-free: the host changes", "Hf0.5Zr0.5O2 with n Ni on cation sites and n anion vacancies, in a cell of 32 formula units, stress-free: the number n changes"], "method": "Plane-wave PAW DFT in our DFT code, at 0 K, in a neutral periodic cell of 32 formula units, Hf15Zr15Ni2O62, with a smooth cutoff centred at 570 eV (510 in HSE06). Structures were searched with the learned potential PET-MAD, and relaxed on the forces of r²SCAN+rVV10. The cations are in one fixed quasi-random arrangement. Vacancies and guest anions are on the lowest sites that a search of each stress-free phase found. The search for the tetragonal phase leans against forms in which Hf and Zr lose their eighth bond, so such a form can lie lower. The cell's edges are relaxed and its angles held, but for the monoclinic one. The moments of Ni start high and parallel, and there is no Hubbard U. Values in r²SCAN, PBEsol, LDA and HSE06 are each relaxed again in that functional, on its own lattice. Gaps are between the last filled and the first empty level on four k-points that include Γ, after a search for lower electronic states. Optical permittivities and Born charges are by perturbation theory, on k-points that our DFT code refines. The ions' harmonic response, the stiffness and the Berry phases are by finite differences on the k-point (¼, ¼, ¼), and in HSE06 on those four points.", "definitions": "Permittivities are relative and at fixed strain, stiffnesses are at fixed field, and piezoelectric constants are the proper ones. All are those of one domain, with no part from moving walls, hopping defects or a change of phase. Axes 1, 2 and 3 are x, y and z, which lie along or near each cell's a, b and c. In the polar phase a is the long axis, and c points along the polarisation as counted from the fluorite structure. The tetragonal phase has a cell like the fluorite's, and its fourfold axis is that of its largest shift, which is usually a. d33f is along c, with the plane across it clamped. A mean is a third of the trace. The effective polar frequency is that at which one vibration with all the Born charges' strength would give the ions' part of the permittivity. The shifts are means along axis 3, for a field or a strain along it, and linearity is tested only there. Coordinations are Hoppe's effective ones.", "known_errors": ["Mean errors of r²SCAN+rVV10 against measurements at room temperature, with marks that were set beforehand: monoclinic and polar fluorites' static permittivity, 17% on 4 values (mark 25%); bulk yttria-stabilised zirconia's static permittivity, 21% on 4 values (mark 20%) and 44% on 1 change with doping, which misses; doped tetragonal and cubic films' static permittivity, 41% on 6 values (mark 25%), which misses; yttria-stabilised zirconia's optical permittivity, 9% on 1 value (mark 10%).", "For HfO2 and its alloys alone, the sizes were off by these amounts: static permittivity −31 to +145% (8 values).", "For ZrO2 and its alloys alone, the sizes were off by these amounts: static permittivity −11 to +27% (6 values); optical permittivity +9% (1 value).", "Laboratories differ by up to about half on these permittivities. Stiffnesses, piezoelectric constants, strained films and uncompensated vacancies weren't checked against measurements.", "Against denser k-meshes, in one or two doped cells, the semilocal permittivities, stiffnesses and e33 moved by 0.2% at most, and the shears' e by under 2%, but the one k-point splits tetragonal HfO2's two equal principal values by up to 6%.", "In 16 polar cells VASP, along our DFT code's patterns of shifts, differed on average by 2.9% in the ions' part of ε33, 3.7% in e33 and 0.6% in C33.", "In 3 doped hafnias, the standard deviation between two or three quasi-random arrangements was 0 to 2% in the monoclinic phase's mean static permittivity, 1 to 5% in the polar one's, 18 to 39% in the tetragonal one's and 7 to 43% in e33.", "In 5 doped zirconias, the standard deviation between two or three quasi-random arrangements was 0 to 1% in the monoclinic phase's mean static permittivity, 1 to 10% in the polar one's, 2 to 7% in the tetragonal one's and 3 to 32% in e33."], "doubts": ["Some of these results are doubtful; see the notes after them."], "phases": {"polar orthorhombic (Pca2₁)": {"mean_static_permittivity": {"r²SCAN+rVV10": 22.9, "r²SCAN": 23.4, "PBEsol": 24.0, "LDA": 23.0, "HSE06": 22.5}, "static_permittivity_11_22_33": {"r²SCAN+rVV10": [19.6, 23.5, 25.5], "r²SCAN": [20.1, 24.3, 25.9], "PBEsol": [20.9, 25.2, 26.0], "LDA": [19.9, 23.9, 25.2], "HSE06": [19.3, 23.3, 24.9]}, "mean_optical_permittivity": {"r²SCAN+rVV10": 4.86, "r²SCAN": 4.83, "PBEsol": 5.37, "LDA": 5.42, "HSE06": 4.49}, "e33_C_per_m2": {"r²SCAN+rVV10": -0.84, "r²SCAN": -0.76, "PBEsol": -0.85, "LDA": -0.96, "HSE06": -0.75}, "e31_C_per_m2": {"r²SCAN+rVV10": -0.75, "r²SCAN": -1.07, "PBEsol": -0.82, "LDA": -0.39, "HSE06": -1.14}, "e32_C_per_m2": {"r²SCAN+rVV10": -1.19, "r²SCAN": -1.19, "PBEsol": -1.15, "LDA": -1.1, "HSE06": -1.15}, "e15_C_per_m2": {"r²SCAN+rVV10": -0.04, "r²SCAN": -0.11, "PBEsol": -0.06, "LDA": 0.04, "HSE06": -0.13}, "e24_C_per_m2": {"r²SCAN+rVV10": 0.69, "r²SCAN": 0.67, "PBEsol": 0.7, "LDA": 0.75, "HSE06": 0.59}, "d33_pm_per_V": {"r²SCAN+rVV10": -1.1, "r²SCAN": -0.6, "PBEsol": -1.1, "LDA": -1.8, "HSE06": -0.6}, "d31_pm_per_V": {"r²SCAN+rVV10": -0.7, "r²SCAN": -2.1, "PBEsol": -1.0, "LDA": 0.7, "HSE06": -2.5}, "d32_pm_per_V": {"r²SCAN+rVV10": -2.5, "r²SCAN": -2.2, "PBEsol": -2.4, "LDA": -2.5, "HSE06": -1.9}, "d15_pm_per_V": {"r²SCAN+rVV10": -0.5, "r²SCAN": -1.4, "PBEsol": -0.8, "LDA": 0.5, "HSE06": -1.7}, "d24_pm_per_V": {"r²SCAN+rVV10": 9.1, "r²SCAN": 8.8, "PBEsol": 9.7, "LDA": 10.2, "HSE06": 7.5}, "d33f_pm_per_V": {"r²SCAN+rVV10": -2.15, "r²SCAN": -1.95, "PBEsol": -2.29, "LDA": -2.47, "HSE06": -1.88}, "C11_C22_C33_GPa": {"r²SCAN+rVV10": [353, 379, 390], "r²SCAN": [337, 375, 388], "PBEsol": [340, 359, 370], "LDA": [368, 379, 387], "HSE06": [335, 384, 396]}, "C23_C13_C12_GPa": {"r²SCAN+rVV10": [133, 113, 144], "r²SCAN": [130, 106, 134], "PBEsol": [129, 113, 139], "LDA": [140, 129, 157], "HSE06": [131, 102, 131]}, "C44_C55_C66_GPa": {"r²SCAN+rVV10": [76, 78, 104], "r²SCAN": [76, 74, 101], "PBEsol": [72, 74, 99], "LDA": [74, 81, 106], "HSE06": [79, 73, 102]}, "Hill_bulk_and_shear_moduli_GPa": {"r²SCAN+rVV10": [211, 98], "r²SCAN": [204, 96], "PBEsol": [203, 93], "LDA": [220, 97], "HSE06": [204, 98]}, "gap_eV": {"r²SCAN+rVV10": 2.46, "r²SCAN": 2.5, "PBEsol": 0.89, "LDA": 0.57, "HSE06": 4.6}, "lattice_constants_A": {"r²SCAN+rVV10": [5.226, 5.039, 5.076], "r²SCAN": [5.242, 5.051, 5.089], "PBEsol": [5.22, 5.031, 5.068], "LDA": [5.172, 4.993, 5.026], "HSE06": [5.234, 5.047, 5.084]}, "what_explains_them_in_r²SCAN+rVV10": {"volume_per_cation_site_A3": 33.41, "density_g_per_cm3": 8.007, "by_element": {"Ni": {"coordination": 4.9, "bond_A": 2.045, "bader_charge_e": 1.3, "mean_born_charge_e": 2.16, "shift_against_O_pm_per_MV_per_cm": 0.67, "shift_against_O_pm_per_percent_of_strain": -0.95}, "Hf": {"coordination": 6.6, "bond_A": 2.123, "bader_charge_e": 2.72, "mean_born_charge_e": 5.2, "shift_against_O_pm_per_MV_per_cm": 0.85, "shift_against_O_pm_per_percent_of_strain": -0.73}, "Zr": {"coordination": 6.6, "bond_A": 2.14, "bader_charge_e": 2.69, "mean_born_charge_e": 5.31, "shift_against_O_pm_per_MV_per_cm": 0.9, "shift_against_O_pm_per_percent_of_strain": -0.68}, "O": {"coordination": 3.4, "bond_A": 2.126, "bader_charge_e": -1.35, "mean_born_charge_e": -2.61}}, "largest_shear_stress_that_the_held_shape_leaves_GPa": 1.3, "anions'_mean_polar_shift_A": 0.242, "moment_muB": 4.0, "vacancies'_and_guest_anions'_sites": [{"what": "anion vacancy", "bonded_sites": ["Hf", "Ni", "Zr"], "nearest_dopant_A": 2.2, "nearest_vacancy_A": 3.0}, {"what": "anion vacancy", "bonded_sites": ["Hf", "Ni", "Zr"], "nearest_dopant_A": 2.0, "nearest_vacancy_A": 3.0}], "effective_polar_frequency_per_cm": 302, "ions'_part_of_the_permittivity_33": {"linear": 20.7, "between fields of ±1 MV/cm": 20.7}, "with_the_ions_clamped": {"e33_C_per_m2": 0.55, "C33_GPa": 437}, "ions'_part_of_e33_C_per_m2": {"linear": -1.4, "between strains of ±0.5%": -1.4}}}, "tetragonal (P4₂/nmc)": {"mean_static_permittivity": {"r²SCAN+rVV10": 37.0, "r²SCAN": 31.6, "PBEsol": 34.8, "LDA": 35.1, "HSE06": 30.4}, "static_permittivity's_principal_values": {"r²SCAN+rVV10": [19.6, 37.0, 54.5], "r²SCAN": [19.9, 30.7, 44.2], "PBEsol": [20.9, 37.2, 46.4], "LDA": [20.8, 37.4, 47.1], "HSE06": [19.5, 29.4, 42.3]}, "mean_optical_permittivity": {"r²SCAN+rVV10": 4.9, "r²SCAN": 4.86, "PBEsol": 5.4, "LDA": 5.46, "HSE06": 4.51}, "Hill_bulk_and_shear_moduli_GPa": {"r²SCAN+rVV10": [187, 56]}, "gap_eV": {"r²SCAN+rVV10": 2.83, "r²SCAN": 2.74, "PBEsol": 1.21, "LDA": 0.95, "HSE06": 4.9}, "lattice_constants_A": {"r²SCAN+rVV10": [5.15, 5.067, 5.057], "r²SCAN": [5.171, 5.086, 5.082], "PBEsol": [5.143, 5.059, 5.053], "LDA": [5.083, 5.018, 5.008], "HSE06": [5.16, 5.08, 5.077]}, "share_of_Hf_and_Zr_with_eight_bonds_of_those_that_vacancies_allow": {"r²SCAN+rVV10": 0.71, "r²SCAN": 0.49, "PBEsol": 0.58, "LDA": 0.84, "HSE06": 0.44}, "what_explains_them_in_r²SCAN+rVV10": {"volume_per_cation_site_A3": 32.99, "density_g_per_cm3": 8.108, "by_element": {"Ni": {"coordination": 4.9, "bond_A": 2.036, "bader_charge_e": 1.31, "mean_born_charge_e": 2.14, "shift_against_O_pm_per_MV_per_cm": 2.29}, "Hf": {"coordination": 6.5, "bond_A": 2.125, "bader_charge_e": 2.73, "mean_born_charge_e": 5.22, "shift_against_O_pm_per_MV_per_cm": 1.73}, "Zr": {"coordination": 6.8, "bond_A": 2.156, "bader_charge_e": 2.69, "mean_born_charge_e": 5.34, "shift_against_O_pm_per_MV_per_cm": 1.89}, "O": {"coordination": 3.4, "bond_A": 2.135, "bader_charge_e": -1.35, "mean_born_charge_e": -2.62}}, "largest_shear_stress_that_the_held_shape_leaves_GPa": 1.5, "anions'_mean_tetragonal_shift_along_a_b_c_A": [0.24, 0.0, 0.03], "moment_muB": 4.0, "vacancies'_and_guest_anions'_sites": [{"what": "anion vacancy", "bonded_sites": ["Hf", "Ni", "Zr", "Zr"], "nearest_dopant_A": 2.1, "nearest_vacancy_A": 5.7}, {"what": "anion vacancy", "bonded_sites": ["Hf", "Hf", "Ni", "Zr"], "nearest_dopant_A": 2.1, "nearest_vacancy_A": 5.7}], "effective_polar_frequency_per_cm": 226, "ions'_part_of_the_permittivity_33": {"linear": 41.2, "between fields of ±1 MV/cm": 43.6}}}, "monoclinic (P2₁/c)": {"mean_static_permittivity": {"r²SCAN+rVV10": 17.6, "r²SCAN": 18.0, "PBEsol": 18.7, "LDA": 17.9, "HSE06": 17.4}, "static_permittivity's_principal_values": {"r²SCAN+rVV10": [14.8, 18.5, 19.6], "r²SCAN": [15.2, 18.9, 20.0], "PBEsol": [15.8, 19.5, 20.7], "LDA": [15.1, 18.6, 20.0], "HSE06": [14.9, 18.1, 19.2]}, "mean_optical_permittivity": {"r²SCAN+rVV10": 4.69, "r²SCAN": 4.65, "PBEsol": 5.18, "LDA": 5.35, "HSE06": 4.32}, "Hill_bulk_and_shear_moduli_GPa": {"r²SCAN+rVV10": [188, 91]}, "gap_eV": {"r²SCAN+rVV10": 2.19, "r²SCAN": 2.21, "PBEsol": 0.66, "LDA": 0.39, "HSE06": 4.48}, "lattice_constants_A": {"r²SCAN+rVV10": [5.281, 5.117, 5.18], "r²SCAN": [5.31, 5.138, 5.181], "PBEsol": [5.284, 5.116, 5.169], "LDA": [5.232, 5.071, 5.134], "HSE06": [5.308, 5.143, 5.168]}, "what_explains_them_in_r²SCAN+rVV10": {"angles_deg": [90.0, 90.0, 99.4], "volume_per_cation_site_A3": 34.53, "density_g_per_cm3": 7.747, "by_element": {"Ni": {"coordination": 5.3, "bond_A": 2.051, "bader_charge_e": 1.3, "mean_born_charge_e": 2.08, "shift_against_O_pm_per_MV_per_cm": 0.51}, "Hf": {"coordination": 6.6, "bond_A": 2.123, "bader_charge_e": 2.72, "mean_born_charge_e": 5.14, "shift_against_O_pm_per_MV_per_cm": 0.53}, "Zr": {"coordination": 6.5, "bond_A": 2.129, "bader_charge_e": 2.67, "mean_born_charge_e": 5.2, "shift_against_O_pm_per_MV_per_cm": 0.52}, "O": {"coordination": 3.4, "bond_A": 2.124, "bader_charge_e": -1.35, "mean_born_charge_e": -2.57}}, "largest_shear_stress_that_the_held_shape_leaves_GPa": 0.6, "moment_muB": 4.0, "vacancies'_and_guest_anions'_sites": [{"what": "anion vacancy", "bonded_sites": ["Hf", "Ni", "Zr"], "nearest_dopant_A": 2.1, "nearest_vacancy_A": 2.8}, {"what": "anion vacancy", "bonded_sites": ["Hf", "Ni", "Zr"], "nearest_dopant_A": 2.0, "nearest_vacancy_A": 2.8}], "effective_polar_frequency_per_cm": 349, "ions'_part_of_the_permittivity_33": {"linear": 13.8, "between fields of ±1 MV/cm": 13.8}}}}, "changes": {"from": "Hf0.5Zr0.5O2, stress-free", "the polar phase's mean static permittivity": {"r²SCAN+rVV10": 0.0, "r²SCAN": -0.2, "PBEsol": -0.2, "LDA": 0.3, "HSE06": -0.2, "methods_agree_on_the_sign": "too close to tell"}, "the polar phase's e33, in C/m²": {"r²SCAN+rVV10": 0.68, "r²SCAN": 0.61, "PBEsol": 0.59, "LDA": 0.65, "HSE06": 0.6, "methods_agree_on_the_sign": "yes"}, "the polar phase's d33 with its plane clamped, in pm/V": {"r²SCAN+rVV10": 1.73, "r²SCAN": 1.53, "PBEsol": 1.53, "LDA": 1.69, "HSE06": 1.44, "methods_agree_on_the_sign": "yes"}, "the tetragonal phase's mean static permittivity": {"r²SCAN+rVV10": -23.2, "r²SCAN": -45.7, "PBEsol": -28.6, "LDA": -11.1, "HSE06": -32.5, "methods_agree_on_the_sign": "yes"}, "the monoclinic phase's mean static permittivity": {"r²SCAN+rVV10": -0.9, "r²SCAN": -0.8, "PBEsol": -0.7, "LDA": -0.6, "HSE06": -0.7, "methods_agree_on_the_sign": "yes"}}, "r²SCAN+rVV10_structure_of_the_polar_phase": {"cell_A": [[10.451, 0.0, 0.0], [0.0, 10.077, 0.0], [0.0, 0.0, 10.151]], "fractional_positions": {"Ni": "0.9768 0.9580 0.0078; 0.7681 0.5123 0.7258", "Hf": "0.9831 0.9908 0.5059; 0.0160 0.7587 0.2515; 0.9827 0.4979 0.5006; 0.0251 0.2780 0.7418; 0.7315 0.7583 0.4944; 0.7357 0.2648 0.5127; 0.5150 0.7527 0.7469; 0.5160 0.7587 0.2488; 0.4925 0.4883 0.0014; 0.4849 0.4908 0.5004; 0.5235 0.2649 0.7539; 0.2625 0.9878 0.2540; 0.2302 0.7580 0.0025; 0.2325 0.7606 0.5038; 0.2511 0.2592 0.9871", "Zr": "0.0091 0.7578 0.7548; 0.9804 0.4857 0.9959; 0.0074 0.2615 0.2645; 0.7478 0.9846 0.7438; 0.7693 0.9922 0.2443; 0.7338 0.7522 0.9930; 0.7658 0.4930 0.2532; 0.7424 0.2552 0.0036; 0.4820 0.9904 0.0030; 0.4814 0.9916 0.5010; 0.5205 0.2572 0.2546; 0.2590 0.9900 0.7586; 0.2704 0.4997 0.7491; 0.2653 0.4928 0.2440; 0.2382 0.2567 0.4970", "O": "0.8607 0.8800 0.8706; 0.8776 0.8547 0.6227; 0.8670 0.8584 0.3744; 0.8793 0.8377 0.1249; 0.9292 0.5880 0.8244; 0.8163 0.5928 0.5519; 0.9357 0.5890 0.3182; 0.8136 0.5823 0.0658; 0.8981 0.3112 0.8890; 0.8838 0.3654 0.6294; 0.8665 0.3553 0.3823; 0.8849 0.3583 0.1335; 0.8305 0.1022 0.5969; 0.9324 0.0919 0.3347; 0.8480 0.0943 0.0806; 0.6032 0.8935 0.8710; 0.6280 0.8914 0.6196; 0.6134 0.8949 0.3717; 0.6345 0.8922 0.1205; 0.6849 0.6686 0.8104; 0.5632 0.6624 0.5631; 0.6834 0.6634 0.3152; 0.5665 0.6590 0.0698; 0.6202 0.3844 0.8852; 0.6315 0.3983 0.6294; 0.6187 0.3934 0.3808; 0.6361 0.3914 0.1308; 0.6861 0.1517 0.8309; 0.5753 0.1536 0.5832; 0.6859 0.1568 0.3329; 0.5768 0.1495 0.0828; 0.3602 0.8563 0.8772; 0.3786 0.8570 0.6278; 0.3654 0.8536 0.3766; 0.3820 0.8550 0.1265; 0.4376 0.5889 0.8219; 0.3188 0.5924 0.5689; 0.4341 0.5872 0.3147; 0.3162 0.5844 0.0651; 0.3730 0.3595 0.8709; 0.3863 0.3541 0.6238; 0.3660 0.3577 0.3719; 0.3902 0.3521 0.1206; 0.4193 0.1043 0.8339; 0.3167 0.0923 0.5784; 0.4278 0.0928 0.3266; 0.3055 0.0904 0.0762; 0.1079 0.8878 0.8839; 0.1286 0.8971 0.6306; 0.1158 0.8937 0.3813; 0.1342 0.8893 0.1327; 0.1837 0.6642 0.8198; 0.0673 0.6620 0.5739; 0.1853 0.6587 0.3246; 0.0728 0.6443 0.0798; 0.1301 0.4026 0.8694; 0.1358 0.3982 0.6208; 0.1146 0.3965 0.3724; 0.1319 0.3518 0.1171; 0.1532 0.1492 0.8406; 0.0713 0.1595 0.5767; 0.1771 0.1558 0.3203"}}, "notes_on_the_results": {"doubts": ["In LDA the polar phase's gap is under 0.6 eV, where a functional's error in the gap can weigh heavily on the responses.", "In r²SCAN+rVV10, r²SCAN, PBEsol and HSE06 the tetragonal cell has distorted with the cell's own period, and only 44 to 71% of the Hf and Zr that could have eight bonds keep them. That can halve its permittivity.", "In LDA the monoclinic phase's gap is under 0.6 eV, where a functional's error in the gap can weigh heavily on the responses."]}, "run_times": ["one phase's search with PET-MAD, and its r²SCAN+rVV10 relaxations in our DFT code, 6 runs (94 atoms): 1,696 to 6,349 s each on 8 vCPUs (AMD EPYC).", "r²SCAN+rVV10 relaxations and responses to fields and strains, for 3 phases, in our DFT code (94 atoms): 13,953 s on 16 vCPUs (AMD EPYC).", "the phases relaxed again in r²SCAN, in our DFT code, with steps from PET-MAD (94 atoms): 773 s on 8 vCPUs (AMD EPYC).", "r²SCAN relaxations and responses to fields and strains, for 3 phases, in our DFT code (94 atoms): 6,720 s on 16 vCPUs (AMD EPYC).", "the phases relaxed again in PBEsol, in our DFT code, with steps from PET-MAD (94 atoms): 441 s on 8 vCPUs (AMD EPYC).", "PBEsol relaxations and responses to fields and strains, for 3 phases, in our DFT code (94 atoms): 2,888 s on 16 vCPUs (AMD EPYC).", "the phases relaxed again in LDA, in our DFT code, with steps from PET-MAD (94 atoms): 396 s on 8 vCPUs (AMD EPYC).", "LDA relaxations and responses to fields and strains, for 3 phases, in our DFT code (94 atoms): 2,735 s on 16 vCPUs (AMD EPYC).", "HSE06 relaxations and responses to fields and strains, for 3 phases, in our DFT code (94 atoms): 1,444 s on one H200."]}